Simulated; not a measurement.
{"formula": "Bi2SnSe4", "space_group": "R-3m", "property": "Bader charges", "method": {"name": "r²SCAN+rVV10, with Bader's analysis of the density", "program": "our DFT code", "known_error": "In our tests on over 100 crystals, our DFT code's and VASP's mean charges of an element differed by 0.01 e in the median, and by about 0.3 e at most, in perchlorates, where our DFT code's match a calculation with all the electrons."}, "notes": ["Sites are numbered by element in the order of the structure's list, and are given only where an element's atoms differ by 0.05 e or more.", "A Bader charge is not an oxidation state: in a salt it's usually smaller, and in an alloy it also counts how the atoms share the space.", "Our own script averages the atoms' charges, and gives any maximum of the density on a bond between two like atoms of a non-metal or metalloid to those atoms.", "The values leave out spin–orbit coupling.", "The remaining notes are on the crystal's structure and ground state.", "The ground state's two gaps alone don't show whether spin–orbit coupling has inverted the bands.", "Without spin–orbit coupling, the gap in r²SCAN+rVV10 of a compound of Pb, Bi or Po can be far wider than the real one, as it is in PbTe and Bi₂Te₃.", "With spin–orbit coupling a gap in r²SCAN+rVV10 is usually too narrow, unless the bands are inverted, so it needn't be nearer the real one than the gap without."], "values": {"mean_charges_e": {"Bi": 1.08, "Sn": 0.96, "Se": -0.78}, "charges_of_unlike_sites_e": {"Se1": -0.65, "Se2": -0.91}, "mean_basin_volumes_Å3": {"Bi": 24.5, "Sn": 23.1, "Se": 31.7}}, "structure": {"cell": {"a": 4.168, "c": 39.7}, "sites": [["Bi", "6c", 0, 0, 0.4265], ["Sn", "3a", 0, 0, 0], ["Se", "6c", 0, 0, 0.1318], ["Se", "6c", 0, 0, 0.2892]], "relaxed_in": "r²SCAN+rVV10", "starting_structure": "a calculated one, made by putting other elements into a structure from the Materials Project or the Crystallography Open Database and relaxing it with the learned potential PET-OMat"}, "ground_state": {"method": "r²SCAN+rVV10", "program": "our DFT code", "energy_above_hull_meV_per_atom": 10, "magnetic_order": "none"}, "run_times": {"this_property": ["Our DFT code, r²SCAN+rVV10 single point with Bader charges (7 atoms, 196 k-points): 20 s on 4 vCPUs (AMD EPYC)."]}}